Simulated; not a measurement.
{"material": "amorphous SiO₂/largely crystalline HfO₂ with an oxide layer of V", "family": "dipole layers between amorphous silica and largely crystalline hafnia", "design": {"dopant": "V", "codopant": null, "share": 50}, "added_cations_1e14_per_cm2": {"V": 7.26}, "method": "Learned potentials made this structure. NEP89 quenched the two films, and PET-MAD relaxed them, and then, with every mass set to 25 u, melted the middle of the stack at 5000 K, held it at 3200 K for 4.5 ps, cooled it to 1400 K in 9 ps and then to 100 K, and relaxed it. r²SCAN at 500 eV (PAW, Γ point, dipole correction) then relaxed it for up to 12 steps, towards 0.12 eV/Å. Atoms tagged 0 stayed where the potentials put them, and those tagged 2 moved as one body. The undoped stacks' and crystalline oxides' values were calculated beforehand in the DFT code, with the same PAW files. A threshold shift is the vacuum step of a blank, which is the same stack with a layer of HfO₂, less this stack's.", "check_against_measurements": "This method missed its check: for six elements, differences between mean shifts were 0.32 V off, where 0.25 was allowed and predicting no change gives 0.44. That supports a large change's direction, and not its size. The other quantities are unchecked. No measured shift was compared for V.", "limits": "There is no silicon channel, gate metal or fixed charge, and the layer was put at the interface by hand. The potentials have no explicit long-range electrostatics. PET-MAD's energies favour large dipoles more than r²SCAN's do, so it probably exaggerates differences between layers. The slab's free faces can set its gap. The melt's height is fixed by an assumed volume for each oxide, which the added thickness mostly repeats.", "note": "This is one small glass. Its step scatters from glass to glass by 0.6 to 1.2 V, depending on the layer, so only the mean of many is a prediction. A state's shares are as the DFT code divides it among the atoms, and another division would give other shares.", "zero_of_the_shifts": "The blank only adds HfO₂ to HfO₂, which should shift nothing, yet its vacuum step lies 0.26 ± 0.05 V from that of the stack with no layer, for an unknown cause. So the zero of these shifts is unsure by about that much, and those from the blank were mostly more negative than the measured ones.", "threshold_shift_of_all_cells_V": {"mean": -0.254, "standard_error": 0.067, "cells": 125, "mean_from_the_stack_with_no_layer": 0.003}, "r2SCAN": {"vacuum_step_hafnia_less_silica_eV": -1.047, "slab_gap_eV": 2.165, "highest_filled_state_shares": {"O": 0.95, "Si": 0.0, "Hf": 0.05, "V": 0.0}, "lowest_empty_state_shares": {"O": 0.23, "Si": 0.0, "Hf": 0.02, "V": 0.75}, "threshold_shift_V": -0.807, "largest_force_left_eV_per_angstrom": 0.09, "dopants": {"V": {"effective_coordination_number": 3.86, "oxygen_bond_angstrom": 1.734, "share_of_its_oxygens_on_Si": 0.03, "share_of_its_oxygens_on_Hf": 0.7}}, "Si_O_Si_bridges": 47, "oxygens_on_one_Si": 2, "O_O_bonds": 0}, "structure_from_the_learned_potentials": {"cell_angstrom": [10.5, 10.5, 30.0], "elements": "O O O O O O O O O O Si O O Si O Si O Si Si Si O O Si O Si Si O O O O O O O O O Si Si Si Si O O O O Si Si Si Si O O O O O O Si O Si Si Si O Si Si O O O Si O O O O O O O Hf O O Hf O O O Hf Hf O Hf O Hf Hf Hf Hf O Hf O O Hf O O O Hf Hf Hf O O O O O O O O O O O O Hf Hf O Hf Hf O O O Hf O O Hf O O O O O Hf O O O O O O Hf O O Hf O O O O Hf O O V O O O V O V O O O O O O O O V V O V O O V O O O V", "tags": "0000001010011001100101110011100000010111111100110101001010111010101111111112112222111122112121221122222111122212112212111111212121221221221122221111111111111111111111111111", "positions_angstrom": [[5.554, 1.892, 6.187], [6.562, 4.452, 5.679], [10.26, 9.547, 7.624], [0.335, 1.472, 8.743], [4.855, 10.169, 7.551], [3.696, 0.195, 5.211], [9.683, 4.298, 11.565], [0.95, 10.071, 5.297], [10.046, 10.443, 12.1], [6.982, 8.707, 7.652], [5.445, 3.518, 6.481], [3.306, 1.483, 16.441], [4.81, 0.89, 11.551], [2.313, 3.588, 6.115], [0.058, 5.784, 7.89], [3.743, 6.609, 9.385], [1.58, 8.733, 12.171], [0.138, 5.9, 6.275], [1.889, 1.726, 8.347], [4.471, 7.404, 12.322], [4.656, 7.613, 8.456], [3.884, 7.221, 10.847], [1.612, 7.437, 13.119], [7.963, 3.696, 9.583], [2.177, 0.62, 5.671], [10.296, 10.442, 8.953], [7.12, 4.165, 12.023], [2.154, 0.809, 12.015], [8.513, 1.949, 11.497], [8.821, 9.131, 5.594], [3.919, 3.954, 6.023], [5.776, 3.847, 8.071], [0.394, 7.495, 5.926], [2.238, 0.575, 7.279], [6.264, 9.827, 5.411], [5.707, 10.029, 11.46], [7.304, 8.705, 6.039], [3.526, 1.704, 12.146], [0.92, 5.856, 9.241], [0.575, 6.27, 12.663], [8.883, 10.476, 9.746], [6.479, 5.761, 10.078], [3.902, 4.95, 9.54], [2.922, 3.74, 10.109], [7.601, 5.665, 6.121], [6.919, 4.729, 8.875], [8.666, 0.362, 11.333], [5.017, 8.929, 12.444], [7.612, 5.646, 7.743], [2.208, 6.781, 8.888], [9.173, 5.46, 5.674], [6.681, 6.627, 16.08], [2.057, 3.175, 7.662], [10.387, 9.056, 6.082], [0.968, 9.909, 9.979], [5.102, 0.3, 6.067], [6.9, 5.743, 11.68], [5.566, 8.991, 8.417], [1.46, 4.465, 9.944], [1.075, 10.14, 11.592], [8.337, 3.48, 11.165], [7.103, 7.134, 5.584], [5.728, 6.404, 12.557], [1.957, 2.213, 5.248], [9.86, 5.913, 11.656], [1.336, 4.87, 5.765], [5.733, 9.501, 9.928], [8.346, 6.492, 11.938], [3.365, 3.261, 11.616], [10.36, 6.534, 10.248], [2.887, 2.138, 9.569], [7.274, 10.226, 11.865], [8.135, 2.895, 19.345], [5.766, 3.648, 15.213], [1.264, 6.931, 21.158], [1.274, 7.208, 23.257], [8.276, 6.897, 21.155], [1.379, 9.785, 20.927], [8.274, 5.842, 24.733], [10.024, 4.543, 24.362], [4.776, 1.959, 23.26], [4.776, 5.839, 24.729], [10.007, 5.517, 20.704], [9.982, 4.416, 18.845], [1.262, 3.009, 19.227], [6.916, 4.681, 16.701], [6.522, 9.791, 24.359], [6.527, 4.546, 24.36], [3.613, 6.504, 16.464], [8.302, 8.126, 19.506], [6.523, 8.319, 22.967], [1.28, 4.401, 20.747], [1.273, 1.957, 23.261], [7.203, 4.657, 18.722], [1.273, 8.648, 24.782], [8.272, 0.59, 24.736], [4.672, 8.221, 19.352], [10.136, 0.562, 20.72], [10.022, 9.793, 24.36], [3.025, 3.068, 22.976], [10.024, 3.069, 22.974], [8.271, 8.648, 24.779], [4.778, 3.399, 24.786], [3.204, 7.032, 13.268], [2.959, 9.61, 18.917], [4.88, 9.836, 20.528], [6.476, 7.146, 19.279], [4.771, 0.59, 24.732], [10.024, 8.318, 22.97], [3.024, 8.32, 22.97], [2.945, 7.106, 19.189], [8.274, 7.207, 23.255], [3.078, 5.553, 20.599], [10.015, 6.987, 19.344], [4.773, 7.207, 23.255], [3.025, 4.543, 24.362], [2.931, 9.427, 16.355], [1.275, 5.838, 24.73], [7.56, 2.681, 17.187], [6.491, 5.532, 20.579], [8.247, 1.566, 21.138], [0.697, 3.17, 17.051], [1.182, 8.282, 19.602], [1.084, 5.789, 16.747], [8.275, 3.4, 24.786], [4.785, 4.544, 20.555], [10.021, 5.79, 22.774], [8.278, 4.295, 20.872], [8.274, 1.956, 23.262], [4.703, 7.026, 21.103], [1.273, 3.397, 24.789], [3.016, 0.541, 22.775], [2.625, 4.501, 18.65], [3.024, 5.792, 22.776], [10.02, 0.541, 22.777], [3.086, 0.479, 20.598], [4.774, 8.647, 24.783], [6.521, 0.541, 22.776], [1.977, 7.619, 16.282], [9.842, 9.525, 19.496], [1.271, 0.588, 24.734], [6.526, 5.791, 22.772], [6.527, 3.07, 22.972], [3.022, 9.794, 24.36], [1.14, 7.801, 14.59], [0.882, 0.426, 17.238], [3.453, 4.902, 17.093], [6.551, 1.516, 19.38], [0.673, 8.41, 17.566], [8.584, 0.355, 17.294], [2.589, 0.281, 17.337], [5.538, 8.832, 17.602], [10.395, 4.62, 17.103], [5.015, 4.652, 17.546], [8.399, 8.336, 17.453], [3.938, 1.97, 13.73], [8.942, 4.815, 16.231], [9.96, 1.942, 19.256], [9.926, 9.608, 15.437], [8.203, 1.584, 14.825], [5.652, 1.225, 15.831], [4.55, 2.456, 15.273], [9.928, 9.748, 16.986], [7.022, 9.485, 15.48], [6.359, 0.568, 20.762], [2.69, 1.59, 18.95], [4.793, 1.606, 21.209], [6.824, 8.293, 16.578], [7.342, 9.671, 20.448], [1.302, 1.788, 21.081], [3.286, 3.81, 15.811], [7.462, 1.203, 16.152]]}, "structure_after_r2SCAN": {"cell_angstrom": [10.5, 10.5, 30.0], "elements": "O O O O O O O O O O Si O O Si O Si O Si Si Si O O Si O Si Si O O O O O O O O O Si Si Si Si O O O O Si Si Si Si O O O O O O Si O Si Si Si O Si Si O O O Si O O O O O O O Hf O O Hf O O O Hf Hf O Hf O Hf Hf Hf Hf O Hf O O Hf O O O Hf Hf Hf O O O O O O O O O O O O Hf Hf O Hf Hf O O O Hf O O Hf O O O O O Hf O O O O O O Hf O O Hf O O O O Hf O O V O O O V O V O O O O O O O O V V O V O O V O O O V", "tags": "0000001010011001100101110011100000010111111100110101001010111010101111111112112222111122112121221122222111122212112212111111212121221221221122221111111111111111111111111111", "positions_angstrom": [[5.554, 1.892, 6.187], [6.562, 4.452, 5.679], [10.26, 9.547, 7.624], [0.335, 1.472, 8.743], [4.855, 10.169, 7.551], [3.696, 0.195, 5.211], [9.674, 4.332, 11.594], [0.95, 10.071, 5.297], [9.949, 10.425, 12.101], [6.982, 8.707, 7.652], [5.445, 3.518, 6.481], [2.5, 1.351, 16.603], [4.712, 0.902, 11.679], [2.313, 3.588, 6.115], [0.058, 5.784, 7.89], [3.742, 6.604, 9.392], [1.497, 8.772, 12.311], [0.138, 5.9, 6.275], [1.889, 1.726, 8.347], [4.417, 7.412, 12.326], [4.656, 7.613, 8.456], [3.828, 7.237, 10.85], [1.568, 7.46, 13.239], [7.974, 3.718, 9.591], [2.177, 0.62, 5.671], [10.296, 10.442, 8.953], [7.112, 4.197, 12.023], [2.031, 0.824, 11.998], [8.507, 1.975, 11.488], [8.821, 9.131, 5.594], [3.919, 3.954, 6.023], [5.776, 3.847, 8.071], [0.394, 7.495, 5.926], [2.238, 0.575, 7.279], [6.264, 9.827, 5.411], [5.628, 10.06, 11.472], [7.304, 8.705, 6.039], [3.393, 1.693, 12.236], [0.922, 5.849, 9.243], [0.513, 6.321, 12.736], [8.862, 10.509, 9.72], [6.463, 5.77, 10.065], [3.901, 4.94, 9.591], [2.907, 3.73, 10.146], [7.601, 5.665, 6.121], [6.919, 4.729, 8.875], [8.607, 0.386, 11.301], [4.976, 8.93, 12.442], [7.612, 5.646, 7.743], [2.216, 6.754, 8.864], [9.173, 5.46, 5.674], [5.837, 6.548, 16.509], [2.057, 3.175, 7.662], [10.387, 9.056, 6.082], [0.91, 9.865, 10.014], [5.102, 0.3, 6.067], [6.876, 5.769, 11.667], [5.566, 8.991, 8.417], [1.448, 4.456, 9.952], [0.985, 10.124, 11.627], [8.336, 3.512, 11.178], [7.103, 7.134, 5.584], [5.684, 6.411, 12.533], [1.957, 2.213, 5.248], [9.847, 5.948, 11.679], [1.336, 4.87, 5.765], [5.661, 9.546, 9.929], [8.32, 6.523, 11.915], [3.291, 3.24, 11.668], [10.39, 6.539, 10.274], [2.883, 2.142, 9.572], [7.202, 10.284, 11.832], [7.325, 2.865, 19.69], [5.045, 3.582, 15.525], [0.466, 6.925, 21.512], [0.46, 7.192, 23.608], [7.466, 6.884, 21.508], [0.552, 9.782, 21.302], [7.459, 5.827, 25.084], [9.21, 4.527, 24.712], [3.962, 1.943, 23.611], [3.962, 5.824, 25.08], [9.202, 5.503, 21.051], [9.213, 4.431, 19.146], [0.442, 2.988, 19.546], [6.15, 4.618, 17.043], [5.708, 9.776, 24.71], [5.712, 4.531, 24.711], [2.865, 6.347, 16.911], [7.493, 8.115, 19.864], [5.708, 8.304, 23.318], [0.475, 4.392, 21.071], [0.459, 1.942, 23.612], [6.417, 4.649, 19.062], [0.458, 8.632, 25.133], [7.458, 0.574, 25.087], [3.857, 8.214, 19.71], [9.325, 0.548, 21.063], [9.208, 9.778, 24.711], [2.211, 3.053, 23.326], [9.21, 3.054, 23.324], [7.457, 8.633, 25.13], [3.963, 3.384, 25.137], [3.16, 7.053, 13.291], [2.139, 9.584, 19.341], [4.082, 9.822, 20.893], [5.671, 7.132, 19.645], [3.956, 0.574, 25.083], [9.21, 8.303, 23.321], [2.21, 8.305, 23.321], [2.136, 7.073, 19.529], [7.459, 7.192, 23.605], [2.267, 5.547, 20.949], [9.21, 6.981, 19.713], [3.959, 7.192, 23.606], [2.211, 4.527, 24.713], [2.232, 9.287, 16.873], [0.46, 5.823, 25.081], [6.835, 2.623, 17.562], [5.697, 5.521, 20.928], [7.437, 1.568, 21.487], [-0.085, 3.124, 17.376], [0.385, 8.274, 19.967], [0.203, 5.777, 16.94], [7.461, 3.384, 25.137], [3.977, 4.552, 20.888], [9.207, 5.775, 23.125], [7.49, 4.282, 21.214], [7.46, 1.941, 23.612], [3.88, 7.026, 21.454], [0.459, 3.381, 25.14], [2.202, 0.526, 23.126], [1.83, 4.44, 18.953], [2.21, 5.776, 23.126], [9.205, 0.525, 23.127], [2.265, 0.468, 20.938], [3.959, 8.632, 25.134], [5.707, 0.526, 23.126], [1.291, 7.515, 16.6], [9.046, 9.512, 19.832], [0.457, 0.573, 25.085], [5.711, 5.776, 23.123], [5.712, 3.054, 23.323], [2.208, 9.779, 24.711], [1.094, 7.766, 14.728], [0.107, 0.305, 17.463], [2.73, 4.703, 17.422], [5.759, 1.484, 19.724], [-0.08, 8.307, 17.902], [7.894, 0.25, 17.511], [1.807, 0.258, 17.651], [4.802, 8.855, 18.004], [9.595, 4.571, 17.395], [4.254, 4.327, 17.9], [7.622, 8.27, 17.807], [3.554, 1.899, 13.878], [8.141, 4.722, 16.521], [9.146, 1.921, 19.585], [9.259, 9.236, 15.723], [7.454, 1.558, 15.157], [4.926, 1.166, 16.215], [3.87, 2.362, 15.529], [9.202, 9.548, 17.254], [6.234, 9.362, 15.806], [5.544, 0.555, 21.124], [1.858, 1.541, 19.223], [3.982, 1.592, 21.543], [6.031, 8.234, 16.955], [6.55, 9.663, 20.812], [0.498, 1.783, 21.403], [2.552, 3.689, 16.063], [6.753, 1.162, 16.502]]}, "run_times": ["melt and quench of 2 cells with the learned potential PET-MAD, 64 runs (172 atoms): 2,081 to 5,936 s each on 4 vCPUs (AMD EPYC, Intel Xeon).", "r²SCAN relaxation, 128 runs (172 atoms): 104 to 733 s each on 16 vCPUs (AMD EPYC, Intel Xeon).", "HSE06 single point, 4 runs (172 atoms): 557 to 805 s each on 16 vCPUs (AMD EPYC)."]}